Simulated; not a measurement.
{"formula": "NaNbO3", "space_group": "Pbcm", "property": "the gap in a hybrid made for molecules, with unscreened exchange at long range", "method": {"name": "a long-range corrected hybrid, starting from the crystal as relaxed in r²SCAN", "program": "dft", "settings": {"hybrid": "CAM-B3LYP"}, "run_in": "CAM-B3LYP", "as_run": ["The DFT code calculated the crystal as relaxed in r²SCAN, with no atom moved, in CAM-B3LYP, which has 19% exact exchange at short range and 65% at long range, with parameters fitted to molecules."], "in_general": "CAM-B3LYP (Yanai et al., 2004) and LC-ωPBE (Vydrov and Scuseria, 2006) lack a crystal's screening. Spin–orbit coupling and zero-point motion are left out. Allowing for those, in our tests CAM-B3LYP's gaps were 1 to 3 eV too wide in semiconductors and main-group oxides, and LC-ωPBE's 4 to 5, reaching 5 and 7 with partly filled d shells. CAM-B3LYP was within about 1 eV in alkali halides and alkaline-earth fluorides. The DFT code gives the levels and the moments. Our own scripts find the band edges, taking levels between the k-mesh's points from a like hybrid of shorter range."}, "notes": ["The DFT code calculated the crystal as relaxed in r²SCAN, with no atom moved, in CAM-B3LYP, which has 19% exact exchange at short range and 65% at long range, with parameters fitted to molecules."], "values": {"band_gap_by_CAM-B3LYP_in_eV": 6.99}, "structure": {"cell": {"a": 5.503, "b": 5.579, "c": 15.452}, "sites": [["Na", "4c", 0.2582, 0.25, 0], ["Na", "4d", 0.2598, 0.2034, 0.25], ["Nb", "8e", 0.2438, 0.724, 0.1252], ["O", "4c", 0.6827, 0.25, 0], ["O", "4d", 0.1812, 0.7752, 0.25], ["O", "8e", 0.0411, 0.0449, 0.1079], ["O", "8e", 0.4579, 0.0337, 0.6428]], "relaxed_in": "r²SCAN", "starting_structure": "a measured one from the Crystallography Open Database"}, "notes_on_the_results": {"notes": ["Band gap (CAM-B3LYP): 6.99 eV, direct, at Γ. r²SCAN's own gap is 2.91 eV, and direct."]}, "run_times": {"this_calculation": ["CAM-B3LYP single point (40 atoms, 18 k-points): 4.3 min on 16 vCPUs (Intel Xeon).", "The DFT code, double-range-separated hybrid single point with band energies (40 atoms, 18 k-points, bands at 9 k-points): 4.5 min on 16 vCPUs (AMD EPYC).", "Together these used 2.4 vCPU-hours."]}}